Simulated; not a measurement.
{"formula": "C12H11Cl2HgNOS", "space_group": "P-1", "property": "relaxed structure and formation energy", "method": {"name": "r²SCAN+rVV10", "program": "dft", "known_error": "On molecular and organic crystals with hydrogen in our tests, none with a Hubbard U, it put 14 formation energies 0.1 eV per atom below their measured enthalpies, and made volumes 5% too small, on average. Its competing phases and elements may have used any of our builds. Put on one zero, their energies agreed within 0.13 meV per atom in nine of ten, but about one magnetic run in fifty ended in another state."}, "notes": ["The values with spin–orbit coupling rest on a further run, with no atom moved. All the others leave it out.", "The hull is built from a list of measured and predicted phases of these elements, in the same method. Most of those were relaxed by a learned potential and then loosely by DFT, which in a few left the potential's cell as it was.", "The formation energy leaves out zero-point energy, which matters with so much hydrogen.", "The cohesive energy is relative to free atoms, and not to free molecules.", "An organic compound can lie far above the hull and still keep, since its bonds change only over high barriers.", "The groups are judged by their atoms' distances, and leave out bonds to metals.", "A label such as H1 counts that element's sites, in the structure's order.", "Our list of phases has no other structure of this formula, so none was compared.", "In a crystal of molecules, the gap in r²SCAN+rVV10 was typically 35 to 45% narrower than by G₀W₀ in our tests."], "structure": {"cell": {"a": 6.347, "b": 10.895, "c": 11.488, "alpha": 110.73, "beta": 99.26, "gamma": 107.82}, "sites": [["N", "2i", 0.222, 0.2001, 0.0181], ["H", "2i", 0.0321, 0.1663, 0.2637], ["H", "2i", 0.1295, 0.7268, 0.5951], ["H", "2i", 0.1048, 0.0657, 0.4601], ["H", "2i", 0.1963, 0.8217, 0.3807], ["H", "2i", 0.3417, 0.8688, 0.1008], ["H", "2i", 0.343, 0.8772, 0.8903], ["H", "2i", 0.2888, 0.5695, 0.4592], ["H", "2i", 0.3145, 0.8029, 0.251], ["H", "2i", 0.3293, 0.3265, 0.5706], ["H", "2i", 0.3514, -0.0099, 0.7035], ["H", "2i", 0.3933, 0.2214, 0.1965], ["Hg", "2i", 0.2525, 0.5286, 0.9088], ["C", "2i", 0.0222, 0.1768, 0.9324], ["C", "2i", 0.0233, 0.1689, 0.1699], ["C", "2i", 0.1829, 0.8562, 0.9157], ["C", "2i", 0.1828, 0.8516, 0.0348], ["C", "2i", 0.2258, 0.8616, 0.3072], ["C", "2i", 0.2245, 0.1978, 0.1353], ["C", "2i", 0.2735, 0.1108, 0.4482], ["C", "2i", 0.2978, 0.7731, 0.5838], ["C", "2i", 0.3604, 0.0202, 0.37], ["C", "2i", 0.3982, 0.2576, 0.5094], ["C", "2i", 0.3873, 0.6839, 0.5072], ["C", "2i", 0.423, 0.9203, 0.6451], ["O", "2i", 0.4107, 0.2251, 0.9831], ["S", "2i", 0.0697, 0.1926, 0.7923], ["Cl", "2i", 0.1856, 0.5189, 0.7004], ["Cl", "2i", 0.2885, 0.5366, 0.1186]], "relaxed_in": "r²SCAN+rVV10", "before_relaxation": {"source": "a measured one from the Crystallography Open Database", "space_group": "P-1", "cell": {"a": 6.427, "b": 11.183, "c": 11.713, "alpha": 112.3, "beta": 99.68, "gamma": 105.8}, "sites": [["N", "2i", 0.2418, 0.2044, 0.0124], ["H", "2i", 0.061, 0.175, 0.249], ["H", "2i", 0.14, 0.755, 0.593], ["H", "2i", 0.145, 0.089, 0.45], ["H", "2i", 0.231, 0.831, 0.37], ["H", "2i", 0.27, 0.858, 0.082], ["H", "2i", 0.287, 0.858, 0.886], ["H", "2i", 0.296, 0.609, 0.482], ["H", "2i", 0.301, 0.814, 0.247], ["H", "2i", 0.34, 0.321, 0.559], ["H", "2i", 0.375, 0.001, 0.717], ["H", "2i", 0.394, 0.235, 0.174], ["Hg", "2i", 0.2555, 0.5314, 0.9093], ["C", "2i", 0.0391, 0.1775, 0.9294], ["C", "2i", 0.061, 0.1796, 0.1667], ["C", "2i", 0.1451, 0.849, 0.9158], ["C", "2i", 0.1551, 0.8497, 0.0339], ["C", "2i", 0.2235, 0.864, 0.306], ["C", "2i", 0.2508, 0.2051, 0.1285], ["C", "2i", 0.275, 0.1099, 0.4472], ["C", "2i", 0.3194, 0.7856, 0.5919], ["C", "2i", 0.3538, 0.0189, 0.3673], ["C", "2i", 0.3987, 0.2531, 0.5074], ["C", "2i", 0.4011, 0.6977, 0.5145], ["C", "2i", 0.4412, 0.9289, 0.6527], ["O", "2i", 0.4246, 0.2278, 0.9745], ["S", "2i", 0.0716, 0.1883, 0.7879], ["Cl", "2i", 0.174, 0.5146, 0.7046], ["Cl", "2i", 0.2896, 0.5353, 0.1109]]}}, "values": {"formation_energy_eV_per_atom": -0.105, "energy_above_hull_meV_per_atom": 269, "cohesive_energy_eV_per_atom": 4.67, "band_gap_eV": 2.8, "gap_is_direct": false, "least_direct_gap_eV": 2.85, "density_g_per_cm3": 2.41, "volume_Å3_per_atom": 11.62, "magnetic_order": "none", "formation_energy_with_spin_orbit_eV_per_atom": -0.105, "band_gap_with_spin_orbit_eV": 2.8, "least_direct_gap_with_spin_orbit_eV": 2.85, "covalent_groups_of_non_metals_per_formula_unit": {"C12H11NOS": 1}, "dimensions_of_bonding": 0, "is_polar": false, "nearest_neighbours_Å": {"H–C": 1.08, "N–O": 1.3, "N–C": 1.35, "C–C": 1.38, "C–S": 1.74, "Hg–Cl": 2.32}, "neighbours": {"N": "1 O at 1.30 Å and 2 C at 1.35 and 1.37 Å", "H1, H2, H3, H4, H5, H6, H7, H8, H9, H10 and H11": "1 C at 1.08 to 1.09 Å", "Hg": "4 Cl (2 at 2.32 to 2.35 and 2 at 3.22 to 3.24 Å), 1 O at 2.57 Å and 1 S at 3.16 Å", "C1": "1 N at 1.37 Å, 1 C at 1.39 Å (N–C–C 120°) and 1 S at 1.74 Å", "C2, C3, C4, C7, C8, C10, C11 and C12": "1 H at 1.08 to 1.09 Å and 2 C at 1.38 to 1.40 Å (C–C–C 119 to 121°)", "C5": "2 H at 1.09 Å (106° apart), 1 C at 1.50 Å and 1 S at 1.82 Å (C–C–S 113°)", "C6": "1 H at 1.08 Å, 1 N at 1.35 Å and 1 C at 1.38 Å (N–C–C 120°)", "C9": "3 C (2 at 1.40 and 1 at 1.50 Å)", "O": "1 N at 1.30 Å and 1 Hg at 2.57 Å (N–O–Hg 122°)", "S": "2 C at 1.74 and 1.82 Å (101° apart) and 1 Hg at 3.16 Å", "Cl1": "1 Hg at 2.32 Å", "Cl2": "3 Hg (1 at 2.35, 1 at 3.22 and 1 at 3.24 Å)"}, "shortest_distances_of_other_pairs_Å": {"N–Hg": 3.45, "Hg–C": 3.5, "Hg–Hg": 3.83}, "lowest_mixture_of_other_formulas": [{"formula": "C", "share_of_atoms": 0.379}, {"formula": "NH4Cl", "space_group": "P-43m", "share_of_atoms": 0.207, "formation_energy_eV_per_atom": -0.706, "structure_is_from": "the Materials Project"}, {"formula": "CH4", "space_group": "I-43m", "share_of_atoms": 0.172, "formation_energy_eV_per_atom": -0.258, "structure_is_from": "the Materials Project"}, {"formula": "(H3O)Cl", "space_group": "R3m", "share_of_atoms": 0.172, "formation_energy_eV_per_atom": -0.969, "structure_is_from": "the Materials Project"}, {"formula": "HgS", "space_group": "P3_221", "share_of_atoms": 0.069, "formation_energy_eV_per_atom": -0.242, "structure_is_from": "the Materials Project"}], "energy_above_that_mixture_meV_per_atom": 269}, "measured": ["The calculation began from the structure of COD 7027254 (Lobana et al., Journal of the Chemical Society, Dalton Transactions, 1999, doi:10.1039/a900405j)."], "notes_on_the_results": {"notes": ["DFT reaches this structure both by itself and after a learned potential has taken the relaxation's first steps. No distortion of lower symmetry was looked for, except any that an order of spins or orbitals brings, so the crystal may be unstable against one.", "Its volume ends 6% smaller than in the measured structure from which it began. The calculation leaves out thermal and zero-point expansion.", "Through its 1 O, 1 S and 4 Cl, Hg shares edges with 2 Hg, and corners with 2 Hg (Hg–Cl–Hg 158°). That count leaves out N and C.", "The strongest bonds, judged by their lengths, form separate HgC₁₂ONH₁₁SCl₂ groups, and the shortest contact between those is H–H at 2.19 Å. Between atoms other than H it is C–O at 2.96 Å.", "The formation energy is relative to N₂ molecules, H₂ molecules, solid Hg, graphite, O₂ molecules, orthorhombic S₈ and Cl₂ molecules.", "No moments survive from a start with parallel spins.", "The band gap is indirect, from the zone-boundary point k = (0, 0, 0.5) to Γ. The least direct gap lies at Γ. Here k is in the reciprocal axes of the conventional cell."]}, "run_times": {"relaxation_and_ground_state": ["The learned potential PET-MAD, first guess at the structure, which DFT may not use (58 atoms): 48 s on 4 vCPUs (AMD EPYC).", "r²SCAN+rVV10 single point, 3 runs (58 atoms): from 5 s (12 k-points) to 25 s (16 k-points, spin-polarised) on 16 vCPUs, summing to 41 s.", "r²SCAN+rVV10 relaxation, 4 runs (58 atoms): from 18 s (12 k-points, 11 steps) to 65 s (72 k-points, 2 steps) on 16 vCPUs, summing to 2.8 min.", "r²SCAN+rVV10 single point with band energies, 2 runs (58 atoms, 24 k-points): 28 s (bands at 29 k-points) and 53 s (bands at 79 k-points) on 16 vCPUs (Intel Xeon).", "r²SCAN+rVV10+SOC single point with band energies (58 atoms, 12 k-points, bands at 12 k-points): 23 s on 16 vCPUs (AMD EPYC).", "Together these used 86 vCPU-minutes."]}}